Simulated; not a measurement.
{"formula": "RbNdMo2O8", "space_group": "Pbcn", "property": "point defect", "of": {"defect": "Nb on Mo's site"}, "method": {"name": "HSE06 supercell at one k-point, with the atoms held where r²SCAN left them after a search in PBEsol, and corrected for its size", "program": "VASP 6.6.1, with our DFT code for the band gap and the permittivities, and pydefect 0.10.1 for the correction"}, "notes": ["Charges from +1 to −1 were calculated, in a supercell of 96 atoms whose images lie 9.8 Å apart. There, at one mean-value k-point, away from Γ, VASP relaxed ten defect structures with PBEsol, and then, with r²SCAN, the best at each charge that the defect held. A relaxation stops, often at its first step in the second functional, once it is predicted to gain under 4 meV more in the first or 8 meV in the second, and that gain is counted. One that runs out of steps may have up to 50 meV left. The size correction (after Kumagai and Oba) uses a static permittivity taken as 6.3 to 10.4 by axis. In our DFT code's perturbation theory with r²SCAN a polar vibration is too near zero in frequency to fix the permittivity, and that vibration is taken as real and very soft.", "This Nb has no valence electron left to give once the defect's charge is −1, so at +1 the further holes are on the host's atoms. Only the nearest neighbours are listed, so longer bonds may be left out.", "In such a compound of Mo, HSE06's gap may be too wide as well as too narrow, and the levels' depths err with it.", "The remaining notes are on the crystal's structure and ground state.", "Nd is calculated as trivalent, with its 4f electrons held in the core, so their moment and levels are left out. Its PAW file is pslibrary's, regenerated with an added f projector that was set by agreement with VASP.", "The gap in r²SCAN is usually too narrow, but the 4f levels that are left out, above all Pr's and Tb's, can really lie inside a wide gap, and make the real one narrower still."], "caution": "Some of these results are doubtful; see the notes after them.", "values": {"host_band_gap_eV": 5.13, "stable_charges": [1, -1], "transition_levels": [{"charges": "+1/-1", "above_valence_band_eV": 1.64, "below_conduction_band_eV": 3.49}]}, "structure": {"cell": {"a": 5.184, "b": 19.056, "c": 8.261}, "sites": [["Rb", "4c", 0, 0.2299, 0.25], ["Nd", "4c", 0, 0.9933, 0.25], ["Mo", "8d", 0.0197, 0.3995, 0.5158], ["O", "8d", 0.1034, 0.3156, 0.9748], ["O", "8d", 0.2348, 0.4091, 0.683], ["O", "8d", 0.2205, 0.4015, 0.3431], ["O", "8d", 0.2452, 0.4629, 0.0011]], "relaxed_in": "r²SCAN", "starting_structure": "a measured one from the Crystallography Open Database"}, "ground_state": {"method": "r²SCAN", "program": "our DFT code", "energy_above_hull_meV_per_atom": 0, "magnetic_order_without_4f_moments": "none"}, "notes_on_the_results": {"notes": ["VASP then ran HSE06 on three of the defect's structures and on the perfect cell, with the atoms held. Those are the states that were stable in r²SCAN or might become so, with any other spin that lay lowest in PBEsol but that neither of the two could hold, and the hybrid hasn't tested any other charge. The valence-band top is the perfect cell's highest level, moved by r²SCAN's step from its k-point to the true top, and the gap of 5.1 eV is HSE06's by our DFT code. The 4f electrons of Nd are held in the core, so any band edge, level or trapping that they would bring is left out.", "As the Fermi level rises through the gap, the defect's charge goes from +1 to −1. (+1/−1) lies 1.64 eV above the valence-band top and 3.49 eV below the conduction-band bottom. It takes more than one electron at once (negative U), and there the charge 0 lies 0.28 eV higher.", "Counting from the valence-band top, the study from r²SCAN's energies, in the same gap, has (+1/−1) at 1.51 eV.", "At a charge of −1, it has 4 O at 1.80 to 1.96 Å, where Mo had 4 O at 1.72 to 1.84 Å. At a charge of +1, it has 6 O at 1.87 to 2.19 Å, where Mo had 4 O at 1.72 to 1.84 Å, and lies 0.7 Å off the site, and one O atom has moved 1.2 Å off its site, and two O have formed a bond of 1.49 Å.", "At a charge of +1, HSE06 leaves a force of 0.8 eV/Å, net of any in the perfect cell, on an atom, so that state might gain up to some tenths of an eV by relaxing.", "At a charge of −1 at least one starting structure didn't settle, or rearranged the whole cell, and is left out. Where Nb has a partly filled d or f shell, its levels are less sure, since its structures and spins come from semilocal functionals, and a hybrid too can misplace such a shell."], "on_the_method": {"known_error": "Only two deep acceptors' levels were checked, which were 0.06 and 0.13 eV deeper than measured."}}, "run_times": {"this_property": ["Our DFT code, r²SCAN single point (48 atoms, 12 k-points): 31 s on 4 vCPUs (AMD EPYC).", "Our DFT code, HSE06 single point with band energies (48 atoms, 8 k-points, bands at 1 k-point): 2.8 min on 32 vCPUs (AMD EPYC).", "Our DFT code, r²SCAN single point with band energies (48 atoms, 24 k-points, bands at 4 k-points): 17 s on 16 vCPUs (AMD EPYC).", "Our DFT code, r²SCAN DFPT Γ-point phonons, permittivity and Born charges with their ground state (48 atoms, 12 k-points): 29 min on 16 vCPUs (AMD EPYC).", "pydefect, finite-size charge corrections, 10 runs: 2 to 3 s each on 4 vCPUs (AMD EPYC), summing to 27 s.", "Its runs, timed or not, include those on the perfect crystal, and the semilocal search for the defect's structures."]}}